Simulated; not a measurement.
{"formula": "AgBiP2Se6", "space_group": "R-3", "property": "the gap and the moments in a hybrid functional", "method": {"name": "a hybrid functional, starting from the crystal as relaxed in r²SCAN+rVV10", "program": "dft", "settings": {"hybrid": "PBE0"}, "run_in": "PBE0", "as_run": ["The DFT code calculated the crystal as relaxed in r²SCAN+rVV10, with no atom moved, in PBE0, which has 25% exact exchange at every range, with the rest of exchange and correlation from PBE."], "in_general": "Bands and any moments are made self-consistent in the hybrid from the ground state's magnetic order, with atoms held and without spin–orbit coupling. The less a crystal screens, the more exact exchange it needs. In our tests against 125 nonmagnetic solids' measured gaps, HSE06 was mostly nearer where PBE0 gave under 5 eV, which averaged 0.5 too wide. PBE0 was nearer above. Beyond 6.5 eV both fell short. The DFT code gives the levels and the moments, and our own scripts find the band edges among them.", "caveats": ["Spin–orbit coupling, which is left out, may narrow this gap. In our tests on 266 insulators with bismuth, pooled over methods from PBE and r²SCAN to hybrids and G₀W₀, it took 0.45 eV off the gap in the median, and up to 1.7."]}, "notes": ["The DFT code calculated the crystal as relaxed in r²SCAN+rVV10, with no atom moved, in PBE0, which has 25% exact exchange at every range, with the rest of exchange and correlation from PBE."], "structure": {"cell": {"a": 6.665, "c": 40.044}, "sites": [["Ag", "6c", 0, 0, 0.0932], ["Bi", "6c", 0, 0, 0.4125], ["P", "6c", 0, 0, 0.2223], ["P", "6c", 0, 0, 0.2789], ["Se", "18f", 0.0009, 0.3746, 0.6274], ["Se", "18f", 0.0113, 0.6475, 0.8716]], "relaxed_in": "r²SCAN+rVV10", "starting_structure": "a measured one from the Crystallography Open Database"}, "values": {"band_gap_by_PBE0_in_eV": 2.66}, "notes_on_the_results": {"notes": ["Band gap (PBE0): 2.66 eV, indirect, from a point near k = (0.03, 0.13, 0) to Γ. At their nearest, the two edges' k-points lie 0.17 Å⁻¹ apart. The least direct gap is 2.68 eV, at Γ. Spin–orbit coupling, which is left out, may narrow this gap. In our tests on 266 insulators with bismuth, pooled over methods from PBE and r²SCAN to hybrids and G₀W₀, it took 0.45 eV off the gap in the median, and up to 1.7. r²SCAN+rVV10's own gap is 1.64 eV, and its least direct gap is 1.67 eV. Here k is in the reciprocal axes of the conventional cell."]}, "run_times": {"this_calculation": ["PBE0 single point with band energies (20 atoms, 25 k-points, bands at 6 k-points): 74 s on 16 vCPUs (Intel Xeon)."]}}